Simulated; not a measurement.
{"formula": "C12H21BrO3", "space_group": "P-1", "property": "relaxed structure and formation energy", "method": {"name": "r²SCAN+rVV10", "program": "dft", "known_error": "On molecular and organic crystals with hydrogen in our tests, none with a Hubbard U, it put 14 formation energies 0.1 eV per atom below their measured enthalpies, and made volumes 5% too small, on average. Its competing phases and elements may have used any of our builds. Put on one zero, their energies agreed within 0.13 meV per atom in nine of ten, but about one magnetic run in fifty ended in another state."}, "notes": ["The hull is built from a list of measured and predicted phases of these elements, in the same method. Most of those were relaxed by a learned potential and then loosely by DFT, which in a few left the potential's cell as it was.", "The formation energy leaves out zero-point energy, which matters with so much hydrogen.", "The cohesive energy is relative to free atoms, and not to free molecules.", "An organic compound can lie far above the hull and still keep, since its bonds change only over high barriers.", "The groups are judged by their atoms' distances, and leave out bonds to metals.", "A label such as C1 counts that element's sites, in the structure's order.", "The formation energy is relative to graphite, H₂ molecules, O₂ molecules and solid Br₂.", "Our list of phases has no other structure of this formula, so none was compared.", "In a crystal of molecules, the gap in r²SCAN+rVV10 was typically 35 to 45% narrower than by G₀W₀ in our tests."], "structure": {"cell": {"a": 6.4, "b": 7.419, "c": 14.401, "alpha": 95.74, "beta": 98.68, "gamma": 110.94}, "sites": [["C", "2i", 0.0446, 0.4046, 0.3345], ["C", "2i", 0.0545, 0.4401, 0.2322], ["C", "2i", 0.1187, 0.178, 0.9335], ["C", "2i", 0.1329, 0.6613, 0.2265], ["C", "2i", 0.1561, 0.6937, 0.1248], ["C", "2i", 0.1798, 0.6741, 0.8315], ["C", "2i", 0.2687, 0.5245, 0.4028], ["C", "2i", 0.3381, 0.7408, 0.3996], ["C", "2i", 0.348, 0.226, 0.9945], ["C", "2i", 0.3523, 0.7954, 0.3], ["C", "2i", 0.3851, 1.0112, 0.3022], ["C", "2i", 0.4289, 0.2252, 0.7236], ["H", "2i", 0.0017, 0.2483, 0.3356], ["H", "2i", -0.0041, 0.7067, 0.2438], ["H", "2i", 0.0942, 0.5601, 0.6429], ["H", "2i", 0.1439, 0.2325, 0.1783], ["H", "2i", 0.1732, 0.6684, 0.9064], ["H", "2i", 0.2069, 0.5835, 0.09], ["H", "2i", 0.2361, 0.8273, 0.8219], ["H", "2i", 0.2312, 0.036, 0.3114], ["H", "2i", 0.2586, 0.4971, 0.4754], ["H", "2i", 0.2759, 0.8398, 0.1226], ["H", "2i", 0.3057, 0.6163, 0.8129], ["H", "2i", 0.2802, 0.1244, 0.6713], ["H", "2i", 0.3548, 0.2974, 0.0654], ["H", "2i", 0.3821, 0.0933, 0.9985], ["H", "2i", 0.4041, 0.4806, 0.3825], ["H", "2i", 0.4302, 0.0613, 0.2367], ["H", "2i", 0.4064, 0.1851, 0.7935], ["H", "2i", 0.4782, 0.329, 0.9641], ["H", "2i", 0.433, 0.3732, 0.7248], ["H", "2i", 0.4981, 0.8283, 0.449], ["H", "2i", 0.5244, 0.1021, 0.3611], ["O", "2i", 0.003, 0.9813, 0.1128], ["O", "2i", 0.0609, 0.334, 0.9349], ["O", "2i", 0.2196, 0.3724, 0.1999], ["Br", "2i", 0.115, 0.8295, 0.4576]], "relaxed_in": "r²SCAN+rVV10", "before_relaxation": {"source": "a measured one from the Crystallography Open Database", "space_group": "P-1", "cell": {"a": 6.52, "b": 7.584, "c": 14.675, "alpha": 97.12, "beta": 98.83, "gamma": 109.63}, "sites": [["C", "2i", 0.0409, 0.4097, 0.3335], ["C", "2i", 0.047, 0.4422, 0.2328], ["C", "2i", 0.1187, 0.1771, 0.9278], ["C", "2i", 0.1263, 0.6582, 0.2294], ["C", "2i", 0.1457, 0.6891, 0.1294], ["C", "2i", 0.1845, 0.6652, 0.8292], ["C", "2i", 0.2601, 0.5235, 0.4012], ["C", "2i", 0.3297, 0.7354, 0.4001], ["C", "2i", 0.3417, 0.2187, 0.9891], ["C", "2i", 0.3435, 0.7849, 0.3019], ["C", "2i", 0.3804, 0.9976, 0.306], ["C", "2i", 0.4459, 0.2437, 0.7219], ["H", "2i", 0.0051, 0.2724, 0.3345], ["H", "2i", 0.0058, 0.7029, 0.245], ["H", "2i", 0.0788, 0.5538, 0.6454], ["H", "2i", 0.1413, 0.2545, 0.175], ["H", "2i", 0.1773, 0.6602, 0.8951], ["H", "2i", 0.2036, 0.5962, 0.0998], ["H", "2i", 0.2365, 0.7983, 0.8211], ["H", "2i", 0.242, 0.0182, 0.3118], ["H", "2i", 0.2457, 0.5022, 0.4655], ["H", "2i", 0.2539, 0.8187, 0.1322], ["H", "2i", 0.2881, 0.6057, 0.8111], ["H", "2i", 0.3155, 0.1618, 0.6737], ["H", "2i", 0.3415, 0.2708, 0.0536], ["H", "2i", 0.3728, 0.1008, 0.9879], ["H", "2i", 0.3772, 0.4779, 0.3841], ["H", "2i", 0.4244, 0.0359, 0.2484], ["H", "2i", 0.4269, 0.2101, 0.7832], ["H", "2i", 0.4567, 0.3118, 0.9657], ["H", "2i", 0.4617, 0.3773, 0.7238], ["H", "2i", 0.4809, 0.8006, 0.4416], ["H", "2i", 0.4982, 0.074, 0.3604], ["O", "2i", 0.0018, 0.9759, 0.1173], ["O", "2i", 0.0671, 0.3325, 0.9285], ["O", "2i", 0.2046, 0.3709, 0.1987], ["Br", "2i", 0.1177, 0.8291, 0.4572]]}}, "values": {"formation_energy_eV_per_atom": -0.3, "energy_above_hull_meV_per_atom": 113, "cohesive_energy_eV_per_atom": 4.4, "band_gap_eV": 4.8, "gap_is_direct": true, "least_direct_gap_eV": 4.8, "density_g_per_cm3": 1.56, "volume_Å3_per_atom": 8.41, "magnetic_order": "none", "covalent_groups_of_non_metals_per_formula_unit": {"C12H21BrO3": 1}, "dimensions_of_bonding": 0, "is_polar": false, "nearest_neighbours_Å": {"H–O": 0.97, "C–H": 1.09, "C–O": 1.21, "C–C": 1.49, "C–Br": 2.02}, "neighbours": {"C1 and C7": "2 H at 1.09 to 1.10 Å (107° apart) and 2 C at 1.51 to 1.53 Å (C–C–C 112°)", "C2": "1 O at 1.44 Å and 3 C (2 at 1.53 and 1 at 1.55 Å)", "C3": "2 O at 1.21 and 1.33 Å (123° apart) and 1 C at 1.49 Å", "C4": "1 H at 1.10 Å and 3 C (1 at 1.53, 1 at 1.55 and 1 at 1.56 Å)", "C5": "2 H at 1.09 Å (110° apart), 1 O at 1.45 Å and 1 C at 1.53 Å (O–C–C 112°)", "C6, C9, C11 and C12": "3 H at 1.09 Å and 1 C at 1.49 to 1.54 Å", "C8": "1 H at 1.09 Å, 2 C at 1.51 and 1.54 Å (C–C–C 115°) and 1 Br at 2.02 Å", "C10": "4 C (1 at 1.53, 2 at 1.54 and 1 at 1.56 Å)", "H1, H2, H3, H5, H6, H7, H8, H9, H10, H11, H12, H13, H14, H15, H16, H17, H18, H19, H20 and H21": "1 C at 1.09 to 1.10 Å", "H4": "1 O at 0.97 Å, facing 1 O at 1.83 Å (O–H···O 168°)", "O1": "1 C at 1.21 Å", "O2": "2 C at 1.33 and 1.45 Å (116° apart)", "O3": "1 H at 0.97 Å and 1 C at 1.44 Å", "Br": "1 C at 2.02 Å"}, "lowest_mixture_of_other_formulas": [{"formula": "CH4", "space_group": "I-43m", "share_of_atoms": 0.473, "formation_energy_eV_per_atom": -0.258, "structure_is_from": "the Materials Project"}, {"formula": "(H3O)Br·2H2O", "space_group": "Cc", "share_of_atoms": 0.297, "formation_energy_eV_per_atom": -0.978, "structure_is_from": "the Materials Project"}, {"formula": "C", "share_of_atoms": 0.23}], "energy_above_that_mixture_meV_per_atom": 113}, "measured": ["Measured at 200 K: a = 6.520 Å, b = 7.584 Å, c = 14.675 Å, α = 97.12°, β = 98.83° and γ = 109.63° (Journal of the American Chemical Society, 2010; COD 4103236). The relaxed volume is 6.2% smaller. In the measured cell, the relaxed fractional coordinates put every atom but H within 0.16 Å of its measured place, and every H within 0.30 Å. A measured place of H is often rough, above all where it was found with X-rays, which hardly see H and put it too near the atom that it is bonded to."], "notes_on_the_results": {"notes": ["DFT reaches this structure both by itself and after a learned potential has taken the relaxation's first steps. No distortion of lower symmetry was looked for, except any that an order of spins or orbitals brings, so the crystal may be unstable against one.", "Its volume ends 6% smaller than in the measured structure from which it began. The calculation leaves out thermal and zero-point expansion.", "The strongest bonds, judged by their lengths, form separate C₁₂H₂₁O₃Br groups, and the shortest contact between those is H–O at 1.83 Å. Between atoms other than H it is O–O at 2.79 Å.", "No moments survive from a start with parallel spins.", "The band gap is direct, at the zone-boundary point k = (0.5, 0, −0.5). The valence bands are as high at a point near k = (0.25, 0.06, −0.46), to within 0.01 eV. Here k is in the reciprocal axes of the conventional cell."]}, "run_times": {"relaxation_and_ground_state": ["The learned potential PET-MAD, first guess at the structure, which DFT may not use (74 atoms): 42 s on 4 vCPUs (Intel Xeon).", "r²SCAN+rVV10 single point, 2 runs (74 atoms, 18 k-points, spin-polarised): 10 to 26 s each on 16 vCPUs.", "r²SCAN+rVV10 relaxation, 5 runs (74 atoms): from 17 s (18 k-points, 2 steps) to 51 s (18 k-points, 17 steps) on 16 vCPUs (Intel Xeon), summing to 2.8 min.", "r²SCAN+rVV10 single point with band energies, 3 runs (74 atoms, 18 k-points): from 14 s (bands at 15 k-points) to 51 s (bands at 80 k-points) on 16 vCPUs (Intel Xeon), summing to 94 s.", "Together these used 82 vCPU-minutes."]}}